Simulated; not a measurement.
{"formula": "Cs2CrO4", "space_group": "Pnma", "property": "an error bar on a formation energy", "method": {"name": "BEEF-vdW's ensemble, starting from the crystal as relaxed in r²SCAN", "program": "VASP 6.6.1", "settings": {"compare": "elements"}, "run_in": "BEEF-vdW", "as_run": ["Energies in BEEF-vdW, by VASP. Each spread is one standard deviation over its ensemble of functionals, with the structures and densities held.", "The crystal was relaxed again in BEEF-vdW, without spin, as its ground state had no moments, and its volume grew by 9.8%."], "by_quantity": ["formation energy: BEEF-vdW, with its ensemble's spread"], "in_general": "The crystal, its elements and competing phases are relaxed in BEEF-vdW, which has an ensemble of variants (Wellendorff et al., 2012). All variants are GGAs with the same dispersion, so their spread misses shared errors. Of our 124 nonmagnetic compounds, 65% had a measured enthalpy within one spread. BEEF-vdW's formation enthalpies averaged 0.18 eV per atom too shallow for insulators, 0.12 for carbides, nitrides and borides, and about right for intermetallics. VASP gives the energies, their parts, forces and stresses, and ASE makes the ensemble's members from the parts. Our own scripts step the structures to their minima, take differences between phases, and work out the members' spread and shares."}, "notes": ["Energies in BEEF-vdW, by VASP. Each spread is one standard deviation over its ensemble of functionals, with the structures and densities held.", "It wasn't set against any competing phase."], "caution": "Some of these results are doubtful; see the notes after them.", "values": {"formation_energy_in_BEEF-vdW_in_eV_per_atom": "-2.11 (relaxed again to a volume 10% larger than its ground state's)", "spread_of_the_formation_energy_over_BEEF-vdW's_ensemble_in_eV_per_atom": "0.192 (relaxed again to a volume 10% larger than its ground state's)"}, "structure": {"cell": {"a": 8.452, "b": 6.295, "c": 11.216}, "sites": [["Cs", "4c", 0.0153, 0.25, 0.1949], ["Cs", "4c", 0.3315, 0.25, 0.9101], ["Cr", "4c", 0.2647, 0.25, 0.5799], ["O", "4c", 0.208, 0.25, 0.4393], ["O", "4c", 0.4583, 0.25, 0.5876], ["O", "8d", 0.1948, 0.0361, 0.6455]], "relaxed_in": "r²SCAN", "starting_structure": "a measured one from the Crystallography Open Database"}, "notes_on_the_results": {"notes": ["The crystal was relaxed again in BEEF-vdW, without spin, as its ground state had no moments, and its volume grew by 9.8%.", "Formation energy: −2.110 eV per atom, with a spread of 0.192, from bcc Cs (space group Im-3m), antiferromagnetic bcc Cr (space group Im-3m) and O₂ molecules.", "In BEEF-vdW the crystal relaxed again to a volume 10% larger than its ground state's. So a difference from a value for the ground state's structure may be partly the structure's."], "on_the_method": {"uncertainty_of_the_calculation": {"formation energy": "0.19 eV per atom"}}}, "run_times": {"this_calculation": ["VASP, BEEF-vdW single point, 2 runs (28 atoms): 85 s (12 k-points, light settings) and 2.8 min (36 k-points) on 32 vCPUs.", "The learned potential PET-OMat, finite-difference Hessian to precondition DFT's relaxation (28 atoms): 13 s on 4 vCPUs (AMD EPYC).", "VASP, BEEF-vdW relaxation (28 atoms, 12 k-points, 6 steps): 8.8 min on 32 vCPUs (Intel Xeon).", "VASP, BEEF-vdW single point with its error ensemble (28 atoms, 36 k-points): 2.7 min on 32 vCPUs (Intel Xeon).", "VASP, BEEF-vdW single point with its error ensemble, 3 runs: from 15 s (1 atom, 10×10×10 k-mesh) to 4.4 min (2 atoms, 1 k-point, spin-polarised) on 16 vCPUs (AMD EPYC), summing to 5.3 min.", "Together these used 9.8 vCPU-hours."]}}